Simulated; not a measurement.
{"step": "Al(CH3CH(CH2)CH3)(hfac)* → Al(CH3CH(CH2)CH3)* + hfac*", "abbreviations": {"CH3CH(CH2)CH3": "isobutyl, C4H9", "hfac": "hexafluoroacetylacetonate, C5HO2F6"}, "face": "η₂-CuAl(001)", "about": "Part of a network of reactions for the thermal atomic layer deposition of CuAl on itself. The slab was cut from the crystal at rev-vdW-DF2's lattice (a = 12.064, b = 4.085, c = 6.914 Å), and is 11.3 Å thick, with its lowest 70% of atoms held and Al and Cu outermost. That cell is monoclinic, with β = 124.9°. In rev-vdW-DF2 it had the lowest surface energy of 43 endings of 6 low-index faces that aren't polar, each in its smallest cell, at chemical potentials midway between those of the film's equilibria with its two neighbouring solids. In rev-vdW-DF2's tests of this slab with Cl, CO and an adatom, a finer k-mesh than the energies' moved an energy of adsorption by up to 0.02 eV (1.6%), a wider cell (where the site was the same) by 0.01 eV (1.1%), and more held layers by 0.05 eV (3.6%), where the percentages are of those energies' mean size. The film is taken to be this form of the crystal, though it may grow in another, or be amorphous.", "method": "Plane-wave PAW DFT in our DFT code. rev-vdW-DF2 made the structures and vibrations, from starts that learned potentials proposed, and r²SCAN+rVV10, optB88-vdW and RPBE are single points on those structures. optB88-vdW is close kin to rev-vdW-DF2, so their agreement shows little, and RPBE has no dispersion, so it binds large fragments too weakly. A star marks what is adsorbed. Each fragment is alone in its cell on a clean face, where a film that grows is crowded and rough. Energies are electronic, with no zero-point energy unless they say so. The slab is Al72Cu66, with its lowest 96 atoms held, in a cell of 1.48 nm² by 30 Å, with a dipole correction. Its k-mesh is 2×2 shifted for structures and 3×3 shifted for energies, which are extrapolated from a Gaussian smearing of 0.2 eV. Each energy had a search for lower electronic states. rev-vdW-DF2's also tested for a magnet, and the other methods have spin only where it found one. Wavenumbers are with the slab held still, so by the reduced mass the stretch of a bond to one of its atoms is too low, by up to about half where that atom is much the lighter. Reactants and products are each at their lowest found, and apart, from runs that aren't among those timed here. Atoms count as bonded within 1.22 times the sum of their covalent radii plus 0.1 Å, and hollows of different stacking aren't told apart.", "search": "The learned potential PET-MAD began 32 scans, and refined the lowest, which it also tried at 24 other places. Another learned potential climbed from 32 copies of the lowest tops. DFT tried 4 of the lowest paths, and a lower one may exist. Moves between sites and conformers are taken to be faster than the step. One calculator jumped between all these structures, which is the likely cause of any warning on its trajectory's energy.", "known_errors": ["Against 15 barriers of small molecules on Ru, Rh, Ir and NiAl, derived from measurements (three are those of functionals that match molecular beams, one of them RPBE), the mean absolute error was 0.41 eV (46% of the mean size) in rev-vdW-DF2, 0.50 (55%) in r²SCAN+rVV10, 0.35 (39%) in optB88-vdW and 0.16 (18%) in RPBE. On average rev-vdW-DF2 put the 7 from the gas 0.56 eV (77%) too low, the 5 splittings on the surface 0.29 eV (31%) too low and the 3 recombinations 0.28 eV (22%) too high. In rev-vdW-DF2, 29 differences between them of over 0.2 eV (0.87 on average) were 58% off, and 86% had the right sign. So rev-vdW-DF2 missed our pass mark (0.2 eV and 25%, with differences under 50% off and 85% right in sign). RPBE met it. Trends between faces are barely tested. No measured case had a halogen, a precursor or a large ligand, or was on Mo or a silicide.", "In all 26 whole reactions that were checked against tabulated enthalpies (of metal halides, carbonyls and RuO₄), all four methods put the way from the gaseous precursor to the film too far uphill, by a mean 1.6 to 1.9 eV a molecule (47% to 57% of the mean size). Their spread doesn't show this error, and how it's shared among the steps is unknown.", "A random 162 steps were searched again on PET-MAD alone, about three times as hard and from another seed. In rev-vdW-DF2 its top was over 0.1 eV lower (about 14% of a typical barrier) in 24, and that much higher in 11. Only 10 of the lower ones were converged saddles that lead to the products, and those were at most 0.5 eV lower.", "As a test of the program alone, VASP made r²SCAN+rVV10 single points on the same structures for 1099 steps of smaller fragments without spin. Its barriers differed from our DFT code's by a mean 0.004 eV (0.6% of their mean size), and by at most 0.03."], "outcome": "The top is a saddle that was converged on DFT's forces, with a negative curvature along its mode. DFT relaxations from its two sides gave the structures before and after it. Those could stop at 0.05 eV/Å, so either may be a shelf and no true minimum.", "top_above_the_reactants_eV": {"rev-vdW-DF2": 1.84, "r²SCAN+rVV10": 2.1, "optB88-vdW": 1.83, "RPBE": 1.63, "range": "0.47 eV, 25% of their mean size (0.27 eV without RPBE)"}, "reaction_energy_eV": {"rev-vdW-DF2": 1.25, "r²SCAN+rVV10": 1.61, "optB88-vdW": 1.23, "RPBE": 0.83, "range": "0.78 eV, 63% of their mean size (0.38 eV without RPBE)", "signs": "agree"}, "rates": {"about": "By transition-state theory, at kT/h over the highest in free energy of the top and the two sides, with no tunnelling, diffusion or count of equivalent paths. Where two fragments meet, a constant is per site, and is to be multiplied by both coverages. The adsorbate's atoms vibrate harmonically on a rigid slab, with imaginary modes and those under 50 cm⁻¹ raised to that, which understates the entropy of what is loosely bound.", "°C": [200, 300, 400], "forward": {"rev-vdW-DF2_zero_point_change_to_the_top_eV": -0.06, "rev-vdW-DF2_prefactor_over_the_top_at_300_°C_per_s": "5.7e+13", "log10_rate_constant_per_s": {"rev-vdW-DF2": [-5.3, -1.9, 0.5], "r²SCAN+rVV10": [-8.1, -4.2, -1.5], "optB88-vdW": [-5.2, -1.8, 0.6], "RPBE": [-3.1, -0.1, 2.0], "range": [5.0, 4.1, 3.5], "range_without_RPBE": [2.9, 2.4, 2.1]}}, "backward": {"rev-vdW-DF2_zero_point_change_to_the_top_eV": -0.02, "rev-vdW-DF2_prefactor_over_the_top_at_300_°C_per_s": "7.6e+12", "log10_rate_constant_per_s": {"rev-vdW-DF2": [6.9, 7.9, 8.7], "r²SCAN+rVV10": [7.8, 8.7, 9.4], "optB88-vdW": [6.7, 7.8, 8.6], "RPBE": [4.5, 6.0, 7.0], "range": [3.3, 2.7, 2.4], "range_without_RPBE": [1.1, 0.9, 0.8]}}}, "in_rev-vdW-DF2": {"apart": {"Al(CH3CH(CH2)CH3)(hfac)*": "Al to 2 Al and 1 Cu; O to 1 Al (×2); C to 1 Al", "Al(CH3CH(CH2)CH3)*": "Al to 3 Al and 2 Cu", "hfac*": "O to 1 Al (×2); C to 1 Al"}, "along_the_path": {"before": {"eV_against_the_top_on_the_structures_mesh": -1.76, "parting_Al1–O15_Å": 1.89, "bonded": "Al to 2 Al and 1 Cu; O to 1 Al (×2); C to 1 Al"}, "top": {"eV_against_the_top_on_the_structures_mesh": 0.0, "parting_Al1–O15_Å": 3.28, "bonded": "Al to 2 Al and 1 Cu; O to 1 Al (×2); C to 1 Al"}, "after": {"eV_against_the_top_on_the_structures_mesh": -1.62, "parting_Al1–O15_Å": 4.36, "bonded": "Al to 3 Al and 2 Cu; O to 1 Al (×2); C to 1 Al; F to 1 Al"}}, "at_the_top": {"bonds_to_the_slab_Å": {"Al1–Cu(s)": [2.28], "Al1–Al(s)": [2.87, 2.88], "O15–Al(s)": [1.77], "C19–Al(s)": [2.14], "O20–Al(s)": [1.78]}, "own_bonds_Å": {"Al1–C2": 1.97, "C2–C5": 1.54, "C5–C7": 1.53, "C5–C11": 1.53, "O15–C16": 1.34, "C16–C17": 1.35, "C17–C19": 1.49, "C19–O20": 1.41, "C19–C21": 1.53, "C21–F22": 1.37, "C21–F23": 1.36, "C21–F24": 1.37, "C16–C25": 1.51, "C25–F26": 1.35, "C25–F27": 1.35, "C25–F28": 1.4}, "bader_charge_e": -1.7, "bader_charges_e": {"Al1": 1.45, "C2": -0.7, "C5": 0.08, "C7": 0.03, "C11": 0.01, "O15": -1.37, "C16": 0.61, "C17": -0.05, "C19": 0.09, "O20": -1.31, "C21": 1.66, "F22": -0.65, "F23": -0.62, "F24": -0.67, "C25": 1.67, "F26": -0.62, "F27": -0.64, "F28": -0.65}, "work_function_eV": {"clean": 4.1, "with_it": 4.57}, "d_band_centre_of_the_bonded_atoms_when_clean_eV": -3.42, "largest_move_of_a_slab_atom_Å": 0.47, "wavenumbers_cm-1": "65i 25 44 45 49 54 58 64 65 72 73 100 103 131 151 168 190 205 221 229 251 262 285 298 320 355 358 368 371 419 471 472 491 507 549 604 610 616 634 652 677 711 775 800 822 863 893 923 924 939 978 985 1022 1041 1047 1075 1121 1134 1146 1152 1161 1177 1247 1289 1296 1346 1351 1364 1380 1418 1435 1446 1451 1617 2817 2890 2904 2936 2950 2961 2997 3000 3012 3091", "structure_Å": "Al1 0.00 0.00 1.82; C2 0.91 0.19 3.56; H3 0.80 1.25 3.84; H4 0.34 -0.39 4.31; C5 2.40 -0.22 3.60; H6 2.93 0.29 2.76; C7 3.05 0.24 4.90; H8 4.12 -0.03 4.93; H9 2.56 -0.23 5.77; H10 2.98 1.33 5.02; C11 2.57 -1.73 3.40; H12 3.63 -2.01 3.42; H13 2.05 -2.28 4.21; H14 2.14 -2.07 2.45; O15 -2.04 -2.56 1.96; C16 -3.14 -2.78 2.70; C17 -4.22 -1.98 2.81; H18 -5.02 -2.35 3.45; C19 -4.52 -0.71 2.09; O20 -3.47 0.20 1.86; C21 -5.58 0.03 2.91; F22 -6.75 -0.66 3.02; F23 -5.18 0.30 4.18; F24 -5.90 1.26 2.37; C25 -3.08 -4.10 3.43; F26 -1.97 -4.23 4.18; F27 -4.15 -4.35 4.22; F28 -3.03 -5.16 2.52; Al(s) 1.00 -1.78 -0.20; Al(s) -0.29 2.13 -0.09; Cu(s) -0.97 -0.25 -0.23; Al(s) -1.73 -2.63 0.22; Al(s) -5.20 -1.56 0.25; Al(s) -3.10 1.05 0.35"}}, "notes": ["Whatever has over nine atoms other than H is in a wider cell than the rest. Each energy is taken against its own cell's clean slab.", "Past the top further bonds part, to give Al(CH3CH(CH2)CH3)* + CF2C(O)CHC(CF3)O* + F*, so the path doesn't end at the equation's products, and any backward rate follows only from detailed balance."], "run_times": ["a search for a fragment's poses with the learned potential PET-MAD (166 atoms): 1,725 s on 16 vCPUs (AMD EPYC).", "a search for a step's saddles with the learned potential PET-MAD (166 atoms): 5,547 s on 16 vCPUs (Intel Xeon).", "rev-vdW-DF2 search for a saddle and its ends in our DFT code, with the learned potential PET-MAD choosing the steps, 2 runs (166 atoms): 1,857 to 7,458 s each on 16 vCPUs (AMD EPYC, Intel Xeon).", "rev-vdW-DF2 relaxation of a slab in our DFT code (138 atoms): 83 s on 16 vCPUs (AMD EPYC).", "rev-vdW-DF2 single point on a slab in our DFT code, with a search for lower electronic states, 3 runs (138 to 166 atoms): 58 to 892 s each on 16 vCPUs (AMD EPYC, Intel Xeon).", "r²SCAN+rVV10 single point on a slab in our DFT code, with a search for lower electronic states, 2 runs (138 to 166 atoms): 311 to 462 s each on 16 vCPUs (AMD EPYC).", "optB88-vdW single point on a slab in our DFT code, with a search for lower electronic states, 2 runs (138 to 166 atoms): 238 to 375 s each on 16 vCPUs (Intel Xeon).", "RPBE single point on a slab in our DFT code, with a search for lower electronic states, 2 runs (138 to 166 atoms): 137 to 166 s each on 16 vCPUs (Intel Xeon).", "searches for saddles and their ends with a learned potential, and not DFT (166 atoms): 49 s on one shared H100.", "rev-vdW-DF2 force constants of an adsorbate by finite differences in our DFT code, 5 runs (166 atoms): 967 to 1,934 s each on 16 vCPUs (AMD EPYC, Intel Xeon)."]}